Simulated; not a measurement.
{"formula": "NaGaS3", "space_group": "P2_1", "property": "orbital make-up of the electronic states", "method": {"name": "r²SCAN, with Löwdin's projections of the states", "program": "our DFT code", "known_error": "In our tests on 61 crystals, our DFT code and VASP agreed within 0.05 eV on a centre and 1 point on a share nine times in ten, but another choice of orbitals often changes a share by 10 to 60% of itself, and typically moves a centre by 0.1 eV, or by 0.3 for an early metal's d and 0.7 for a metal's p."}, "notes": ["Our DFT code projects the states on free atoms' orbitals, made orthogonal by Löwdin's method, and our own script averages over energy, so counts and shares are approximate.", "A shell's centre is the mean energy of the middle 80% of its filled states, over all its element's atoms, and its marks are the means around their 10% and 90% points. Its count includes its share of the bonds, so a formally empty shell has one too.", "Energies are from the valence-band top, and states are counted down to −17 eV. A shell may have gaps between its marks, so its centre is a mean and needn't be a level. Weight in a distant band can pull a mark far out, and the centre too.", "The shares of the highest filled and the lowest empty state are means over any states that are degenerate with them. Those within 0.3 eV can differ, since a flatter band nearby can outweigh that state.", "The rest of the states lies in shells that aren't named, such as most elements' outer s, or in no orbital, as between the atoms. Most metals' empty p shells aren't projected on, so their neighbours' counts and shares take in part of that weight.", "The remaining notes are on the crystal's structure and ground state.", "The gap in r²SCAN is typically 20 to 30% too narrow, by our tests."], "structure": {"cell": {"a": 4.927, "b": 6.56, "c": 7.477, "beta": 107.22}, "sites": [["Na", "2a", 0.2259, 0, 0.3028], ["Ga", "2a", 0.4294, 0.0501, 0.8533], ["S", "2a", 0.0166, 0.8876, 0.6784], ["S", "2a", 0.3219, 0.5856, 0.3641], ["S", "2a", 0.3319, 0.3877, 0.8825]], "relaxed_in": "r²SCAN", "starting_structure": "a calculated one from the Alexandria database"}, "values": {"filled_shells": {"Ga 4s": {"electrons_per_atom": 1.0, "centre_eV": -7.63, "lower_mark_eV": -13.4, "upper_mark_eV": -3.3}, "Ga 4p": {"electrons_per_atom": 1.7, "centre_eV": null, "lower_mark_eV": null, "upper_mark_eV": -1.6}, "S 3p": {"electrons_per_atom": 4.6, "centre_eV": -2.67, "lower_mark_eV": -6.1, "upper_mark_eV": -0.6}}, "shares_within_0.3_eV_of_the_valence_band_top_percent": {"S 3p": 94, "Ga 4p": 2, "Ga 4s": 1, "the rest": 4}, "shares_within_0.3_eV_of_the_conduction_band_bottom_percent": {"S 3p": 48, "Ga 4s": 14, "Ga 4p": 7, "the rest": 31}, "shares_of_the_highest_filled_state_percent": {"S 3p": 96, "Ga 4p": 2, "the rest": 2}, "shares_of_the_lowest_empty_state_percent": {"S 3p": 45, "Ga 4s": 15, "Ga 4p": 6, "the rest": 34}}, "ground_state": {"method": "r²SCAN", "program": "our DFT code", "energy_above_hull_meV_per_atom": 68, "magnetic_order": "none"}, "notes_on_the_results": {"notes": ["Part of Ga 4p lies far down, among the s bands, which pull its lower mark down to −13.5 eV, and can pull its centre too, which comes out at −6.05 eV, so neither is given as a value."]}, "run_times": {"this_property": ["Our DFT code, r²SCAN single point with density of states (10 atoms, 96 k-points, 864-point k-mesh for the density of states): 39 s on 16 vCPUs (Intel Xeon)."]}}